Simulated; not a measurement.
{"formula": "La8Al2Si", "space_group": "C2/m", "property": "optical response and colour of a metal", "method": {"name": "r²SCAN", "program": "dft", "known_error": "In our tests on 21 metals, its reflectance near 633 nm missed the measured one by 4 percentage points in the median, but by 19 to 28 in copper, TiN and AuAl₂, and in an earlier test by 38 in VN."}, "notes": ["The spectrum is that of independent particles, without local fields or spin–orbit coupling. The free electrons' damping isn't calculated, but taken as 0.1 eV. The transitions between bands are smeared by 0.1 eV, and their lifetimes, which would smooth peaks and dips, are left out.", "A reflectance is a flat surface's at normal incidence, and the colour is that of its mirror reflection in daylight. They and ε are means over polarisations. The film is free-standing and has that mean ε, and the sunlight is AM1.5G. The sphere is far smaller than the wavelength, and a value for a range is a mean over photon energy.", "r²SCAN misplaces the f levels of La, so the transitions from or to them are unreliable.", "The lowest plasmon is taken as the first energy at which ε₁ rises through zero with an ε₂ under 2, or under 5 if that zero is sharp. The strongest peak of energy loss can lie far higher. Over 8 eV ε₁ often grazes zero, so the plasmon can be many eV wide, and another zero could have counted. Its energy hasn't been tested against measurement."], "structure": {"cell": {"a": 19.116, "b": 5.371, "c": 6.963, "beta": 107.45}, "sites": [["La", "4i", 0.0887, 0, 0.454], ["La", "4i", 0.1545, 0, 0.9695], ["La", "4i", 0.2831, 0, 0.7161], ["La", "4i", 0.5012, 0, 0.233], ["Al", "4i", 0.3293, 0, 0.2836], ["Si", "2a", 0, 0, 0]], "relaxed_in": "r²SCAN", "starting_structure": "a calculated one from the Alexandria database"}, "values": {"unscreened_plasma_energy_of_free_electrons_eV": 2.22, "least_unscreened_plasma_energy_over_polarisations_eV": 1.84, "polarisation_of_plasmon_and_onset": "in the direction in which the crystal conducts best", "lowest_plasmon_eV": 11.61, "interband_onset_eV": null, "reflectance_percent": {"450 nm": 62, "550 nm": 63, "633 nm": 63, "650 nm": 63}, "permittivity_at_633_nm": {"ε1": -7.1, "ε2": 25}, "interband_ε2": {"0.5 eV": 83, "0.75 eV": 55, "1 eV": 45, "1.25 eV": 35, "1.5 eV": 33, "2 eV": 24, "3 eV": 12, "5 eV": 4.9}, "plasmonic_quality_−ε1/ε2_at_633_nm": 0.28, "colour_CIELAB": {"L*": 83, "a*": 0, "b*": 1, "C*": 1}, "sunlight_absorbed_by_an_opaque_piece_percent": 36, "daylight_through_a_10_nm_film_percent": 20, "width_of_hyperbolic_range_eV": 0.0, "absorption_of_a_small_sphere_in_water_um2_per_um3": {"400 to 700 nm": 15, "700 to 1350 nm": 4.1}, "mean_interband_ε2_from_800_to_2500_nm": 47}, "ground_state": {"method": "r²SCAN", "program": "dft", "energy_above_hull_meV_per_atom": 47, "magnetic_order": "none"}, "notes_on_the_results": {"notes": ["The free electrons' plasma energy is 2.22 eV (2.7 at 18° from a, 2.0 at 36° from c and 1.8 along b). The plasmon is given for light polarised in the direction in which the crystal conducts best. With the transitions between bands, the lowest plasmon lies at 11.61 eV, where that polarisation's ε₁ rises through zero and ε₂, with the free electrons' part, is 0.50.", "For light polarised in the direction in which the crystal conducts best, the ε₂ of the transitions between bands is already over 1 at 0.3 eV, the lowest energy that is looked at, so no onset is given. A clear window, in which it stays under 1 just above the plasmon, is looked for only where the plasmon lies under 5 eV.", "At 633 nm, depending on the polarisation, the reflectance runs from 60 to 65%, a contrast of 4 points by the unrounded values.", "The absorption of a small sphere of it in water has no strong, clear peak between 0.5 and 5 eV, but rises to 101 μm² per μm³ by 5 eV. The sphere's plasmon needs ε₁ near −3.5 and a small ε₂.", "From 0.3 eV, the lowest energy that is looked at, to 1.64 eV, ε₁ is negative for one polarisation and positive for another. But to count as hyperbolic it has to be larger in size than ε₂ in both, and no such range is 0.05 eV wide. Within that stretch it comes nearest at 0.76 eV, where ε is −25 + 65i at 16° from a and 13 + 52i at 34° from c."]}, "run_times": {"this_property": ["r²SCAN single point with independent-particle optics (11 atoms, 200 k-points, 100-point k-mesh for the optics, 239 bands, k·p interpolation between the k-points): 74 s on 16 vCPUs (AMD EPYC)."]}}